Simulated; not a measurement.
{"step": "N(CH3)2* + H2O* → HN(CH3)2* + OH*", "face": "Mo(110)", "about": "Part of a network of reactions for the thermal atomic layer deposition of Mo on itself. The slab was cut from the crystal at rev-vdW-DF2's lattice (a = 3.149 Å), and is 6.7 Å thick, with its lowest 50% of atoms held. In rev-vdW-DF2's tests of this slab with Cl, CO and an adatom, a finer k-mesh than the energies' moved an energy of adsorption by up to 0.03 eV (1.5%), a wider cell (where the site was the same) by 0.02 eV (0.8%), and more held layers by 0.02 eV (0.9%), where the percentages are of those energies' mean size. ", "method": "Plane-wave PAW DFT in our DFT code. rev-vdW-DF2 made the structures and vibrations, from starts that learned potentials proposed, and r²SCAN+rVV10, optB88-vdW and RPBE are single points on those structures. optB88-vdW is close kin to rev-vdW-DF2, so their agreement shows little, and RPBE has no dispersion, so it binds large fragments too weakly. A star marks what is adsorbed. Each fragment is alone in its cell on a clean face, where a film that grows is crowded and rough. Energies are electronic, with no zero-point energy unless they say so. The slab is Mo64, with its lowest 32 atoms held, in a cell of 1.12 nm² by 25 Å, with a dipole correction. Its k-mesh is 2×2 shifted for structures and 3×3 for energies, which are extrapolated from a Gaussian smearing of 0.2 eV. Each energy had a search for lower electronic states. rev-vdW-DF2's also tested for a magnet, and the other methods have spin only where it found one. Wavenumbers are with the slab held still, so by the reduced mass the stretch of a bond to one of its atoms is too low, by up to about half where that atom is much the lighter. Reactants and products are each at their lowest found, and apart, from runs that aren't among those timed here. Atoms count as bonded within 1.22 times the sum of their covalent radii plus 0.1 Å, and hollows of different stacking aren't told apart.", "search": "The learned potential PET-MAD began 18 scans and 40 guesses with the bonds half made, and refined the lowest, which it also tried at 24 other places. Another learned potential climbed from 32 copies of the lowest tops. DFT tried 3 of the lowest paths, and a lower one may exist. Moves between sites and conformers are taken to be faster than the step. One calculator jumped between all these structures, which is the likely cause of any warning on its trajectory's energy.", "known_errors": ["Against 15 barriers of small molecules on Ru, Rh, Ir and NiAl, derived from measurements (three are those of functionals that match molecular beams, one of them RPBE), the mean absolute error was 0.41 eV (46% of the mean size) in rev-vdW-DF2, 0.50 (55%) in r²SCAN+rVV10, 0.35 (39%) in optB88-vdW and 0.16 (18%) in RPBE. On average rev-vdW-DF2 put the 7 from the gas 0.56 eV (77%) too low, the 5 splittings on the surface 0.29 eV (31%) too low and the 3 recombinations 0.28 eV (22%) too high. In rev-vdW-DF2, 29 differences between them of over 0.2 eV (0.87 on average) were 58% off, and 86% had the right sign. So rev-vdW-DF2 missed our pass mark (0.2 eV and 25%, with differences under 50% off and 85% right in sign). RPBE met it. Trends between faces are barely tested. No measured case had a halogen, a precursor or a large ligand, or was on Mo or a silicide.", "A random 162 steps were searched again on PET-MAD alone, about three times as hard and from another seed. In rev-vdW-DF2 its top was over 0.1 eV lower (about 14% of a typical barrier) in 24, and that much higher in 11. Only 10 of the lower ones were converged saddles that lead to the products, and those were at most 0.5 eV lower.", "As a test of the program alone, VASP made r²SCAN+rVV10 single points on the same structures for 1099 steps of smaller fragments without spin. Its barriers differed from our DFT code's by a mean 0.004 eV (0.6% of their mean size), and by at most 0.03."], "outcome": "The top is a saddle that was converged on DFT's forces, with a negative curvature along its mode. DFT relaxations from its two sides gave the structures before and after it. Those could stop at 0.05 eV/Å, so either may be a shelf and no true minimum.", "top_above_the_reactants_eV": {"rev-vdW-DF2": 0.43, "r²SCAN+rVV10": 0.46, "optB88-vdW": 0.41, "RPBE": 0.36, "range": "0.10 eV, 24% of their mean size (0.05 eV without RPBE)"}, "reaction_energy_eV": {"rev-vdW-DF2": -0.69, "r²SCAN+rVV10": -0.76, "optB88-vdW": -0.74, "RPBE": -0.69, "range": "0.07 eV, 10% of their mean size (0.07 eV without RPBE)", "signs": "agree"}, "rates": {"about": "By transition-state theory, at kT/h over the highest in free energy of the top and the two sides, with no tunnelling, diffusion or count of equivalent paths. Where two fragments meet, a constant is per site, and is to be multiplied by both coverages. The adsorbate's atoms vibrate harmonically on a rigid slab, with imaginary modes and those under 50 cm⁻¹ raised to that, which understates the entropy of what is loosely bound.", "°C": [200, 300, 400], "forward": {"rev-vdW-DF2_zero_point_change_to_the_top_eV": 0.0, "rev-vdW-DF2_prefactor_over_the_top_at_300_°C_per_s": "1.7e+12", "log10_rate_constant_per_s": {"rev-vdW-DF2": [7.6, 8.4, 8.9], "r²SCAN+rVV10": [7.3, 8.2, 8.8], "optB88-vdW": [7.8, 8.6, 9.1], "RPBE": [8.4, 9.0, 9.5], "range": [1.1, 0.8, 0.7], "range_without_RPBE": [0.5, 0.4, 0.3]}}, "backward": {"rev-vdW-DF2_zero_point_change_to_the_top_eV": -0.1, "rev-vdW-DF2_prefactor_over_the_top_at_300_°C_per_s": "9.0e+12", "log10_rate_constant_per_s": {"rev-vdW-DF2": [2.0, 3.9, 5.3], "r²SCAN+rVV10": [1.0, 3.1, 4.6], "optB88-vdW": [1.7, 3.7, 5.1], "RPBE": [2.7, 4.5, 5.8], "range": [1.7, 1.4, 1.2], "range_without_RPBE": [1.0, 0.8, 0.7]}}}, "in_rev-vdW-DF2": {"apart": {"N(CH3)2*": "N to 2 Mo", "H2O*": "O to 1 Mo", "HN(CH3)2*": "N to 1 Mo", "OH*": "O to 3 Mo"}, "along_the_path": {"before": {"eV_against_the_top_on_the_structures_mesh": -0.35, "parting_O10–H11_Å": 0.98, "forming_N5–H11_Å": 3.7, "bonded": "N to 2 Mo; O to 1 Mo"}, "top": {"eV_against_the_top_on_the_structures_mesh": 0.0, "parting_O10–H11_Å": 0.99, "forming_N5–H11_Å": 2.2, "bonded": "N to 1 Mo; O to 1 Mo"}, "after": {"eV_against_the_top_on_the_structures_mesh": -0.66, "parting_O10–H11_Å": 1.78, "forming_N5–H11_Å": 1.04, "bonded": "N to 1 Mo; O to 1 Mo"}}, "at_the_top": {"bonds_to_the_slab_Å": {"N5–Mo(s)": [2.08], "O10–Mo(s)": [2.31]}, "own_bonds_Å": {"C1–N5": 1.47, "N5–C6": 1.46}, "bader_charge_e": -0.52, "bader_charges_e": {"C1": 0.3, "N5": -1.09, "C6": 0.3, "O10": -1.15}, "work_function_eV": {"clean": 4.84, "with_it": 4.02}, "d_band_centre_of_the_bonded_atoms_when_clean_eV": -0.21, "largest_move_of_a_slab_atom_Å": 0.13, "wavenumbers_cm-1": "96i 73 92 104 121 164 224 254 256 268 320 331 490 501 659 899 996 1048 1095 1102 1175 1351 1378 1399 1414 1427 1439 1526 2746 2859 2867 2914 2922 2945 3313 3559", "structure_Å": "C1 0.00 0.00 2.99; H2 0.44 -0.95 3.34; H3 -0.96 -0.22 2.48; H4 -0.22 0.62 3.88; N5 0.91 0.72 2.08; C6 2.16 0.97 2.80; H7 2.83 1.66 2.22; H8 1.98 1.49 3.76; H9 2.72 0.04 3.01; O10 -0.20 3.68 2.39; H11 0.14 2.75 2.45; H12 0.54 4.26 2.64; Mo(s) 0.55 1.28 0.12; Mo(s) -0.33 3.87 0.09"}}, "run_times": ["a search for a fragment's poses with the learned potential PET-MAD (73 atoms): 129 s on 16 vCPUs (AMD EPYC).", "a search for a step's saddles with the learned potential PET-MAD (76 atoms): 1,315 s on 16 vCPUs (AMD EPYC).", "rev-vdW-DF2 search for a saddle and its ends in our DFT code, with the learned potential PET-MAD choosing the steps, 2 runs (76 atoms): 258 to 1,050 s each on 16 vCPUs (AMD EPYC).", "rev-vdW-DF2 relaxation of a slab in our DFT code (64 atoms): 29 s on 16 vCPUs (AMD EPYC).", "rev-vdW-DF2 single point on a slab in our DFT code, with a search for lower electronic states, 3 runs (64 to 76 atoms): 20 to 387 s each on 16 vCPUs (AMD EPYC).", "r²SCAN+rVV10 single point on a slab in our DFT code, with a search for lower electronic states, 2 runs (64 to 76 atoms): 166 to 224 s each on 16 vCPUs (AMD EPYC).", "optB88-vdW single point on a slab in our DFT code, with a search for lower electronic states, 2 runs (64 to 76 atoms): 41 to 71 s each on 16 vCPUs (AMD EPYC).", "RPBE single point on a slab in our DFT code, with a search for lower electronic states, 2 runs (64 to 76 atoms): 43 to 45 s each on 16 vCPUs (AMD EPYC).", "searches for saddles and their ends with a learned potential, and not DFT (76 atoms): 14 s on one shared H100.", "rev-vdW-DF2 force constants of an adsorbate by finite differences in our DFT code, 2 runs (76 atoms): 742 to 775 s each on 16 vCPUs (AMD EPYC)."]}